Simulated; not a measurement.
{"formula": "BiSc3N2", "space_group": "P6_3/mmc", "property": "band gap", "method": {"name": "HSE06, without phonons or spin–orbit coupling, but for the values that name the coupling", "program": "dft", "known_error": "In our tests HSE06 closed several narrow gaps, of up to 0.3 eV, and an optical one of 0.75 eV. A zero can also be false where the real crystal has a lower symmetry."}, "notes": ["The calculation keeps the crystal's symmetry, so it could miss a gap that needs orbitals or charges to order, or atoms to pair."], "values": {"band_gap_eV": 0.0, "band_gap_with_spin_orbit_eV": 0.0}, "structure": {"cell": {"a": 3.321, "c": 19.421}, "sites": [["Bi", "2b", 0, 0, 0.25], ["Sc", "2a", 0, 0, 0], ["Sc", "4f", "1/3", "2/3", 0.1237], ["N", "4f", "1/3", "2/3", 0.5686]], "relaxed_in": "r²SCAN", "starting_structure": "a calculated one from the Open Quantum Materials Database"}, "ground_state": {"method": "r²SCAN", "program": "dft", "energy_above_hull_meV_per_atom": 160, "band_gap_eV": 0.0, "band_gap_with_spin_orbit_eV": 0.0, "magnetic_order": "none"}, "notes_on_the_results": {"notes": ["When HSE06 is made self-consistent with spin–orbit coupling, there is still no gap."]}, "run_times": {"this_property": ["HSE06 single point with band energies (12 atoms, 128 k-points, bands at 5 k-points): 40 s on 16 vCPUs (Intel Xeon).", "r²SCAN+SOC single point with band energies (12 atoms, 200 k-points, with a search for the band edges over many further k-points): 41 s on 16 vCPUs (Intel Xeon).", "HSE06+SOC single point with band energies (12 atoms, 128 k-points, bands at 2 k-points): 2.6 min on 32 vCPUs (Intel Xeon).", "Together these used 1.7 vCPU-hours."]}}